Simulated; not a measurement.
{"formula": "YIr3B2", "space_group": "P6/mmm", "property": "orbital make-up of the electronic states", "method": {"name": "r²SCAN, with Löwdin's projections of the states", "program": "our DFT code", "known_error": "In our tests on 61 crystals, our DFT code and VASP agreed within 0.05 eV on a centre and 1 point on a share nine times in ten, but another choice of orbitals often changes a share by 10 to 60% of itself, and typically moves a centre by 0.1 eV, or by 0.3 for an early metal's d and 0.7 for a metal's p."}, "notes": ["Our DFT code projects the states on free atoms' orbitals, made orthogonal by Löwdin's method, and our own script averages over energy, so counts and shares are approximate.", "A shell's centre is the mean energy of the middle 80% of its filled states, over all its element's atoms, and its marks are the means around their 10% and 90% points. Its count includes its share of the bonds, so a formally empty shell has one too.", "Energies are from the Fermi level, and states are counted down to −12 eV, or −17 for Y 4d and B 2p. A shell may have gaps between its marks, so its centre is a mean and needn't be a level. Weight in a distant band can pull a mark far out, and the centre too.", "Densities of states are of both spins, and are converged to about 5%, except beside narrow peaks and in dips. Those at the Fermi level are averaged over about 0.1 eV, so beside a steep edge they take in its tail.", "The rest of the states lies in shells that aren't named, such as most elements' outer s, or in no orbital, as between the atoms. Most metals' empty p shells aren't projected on, so their neighbours' counts and shares take in part of that weight.", "The d shell of Y is wide enough to take in part of the neighbours' states, so its weight in the filled states and at the Fermi level can be too high.", "These states are calculated without spin–orbit coupling, which would split Ir 5d."], "structure": {"cell": {"a": 5.444, "c": 3.125}, "sites": [["Y", "1a", 0, 0, 0], ["Ir", "3g", 0.5, 0, 0.5], ["B", "2c", "1/3", "2/3", 0]], "relaxed_in": "r²SCAN", "starting_structure": "a measured one from the Crystallography Open Database"}, "values": {"filled_shells": {"Y 4d": {"electrons_per_atom": 2.0, "centre_eV": -3.26, "lower_mark_eV": -7.4, "upper_mark_eV": -0.7}, "Ir 5d": {"electrons_per_atom": 7.8, "centre_eV": -3.73, "lower_mark_eV": -7.0, "upper_mark_eV": -1.3}, "B 2p": {"electrons_per_atom": 2.5, "centre_eV": -5.08, "lower_mark_eV": -7.9, "upper_mark_eV": -1.6}}, "states_at_the_fermi_level_per_eV_per_atom": 0.3, "mean_states_per_eV_per_atom_in_ranges_from_the_fermi_level": {"−1.5 to 0 eV": 0.46, "−0.3 to 0 eV": 0.28, "0 to 0.3 eV": 0.29, "0 to 1.5 eV": 0.31}, "shares_at_the_fermi_level_percent": {"Ir 5d": 60, "B 2p": 15, "Y 4d": 11, "the rest": 14}, "states_at_the_fermi_level_per_eV_per_atom_of_its_element": {"Y 4d": 0.2, "Ir 5d": 0.36, "B 2p": 0.14}}, "ground_state": {"method": "r²SCAN", "program": "our DFT code", "energy_above_hull_meV_per_atom": 13, "magnetic_order": "none"}, "notes_on_the_results": {"notes": ["Within 1.5 eV of the Fermi level the density of states, per eV and atom and averaged over about 0.1 eV, is highest (0.81) at −1.45 eV. Within 1.5 eV of the Fermi level it is lowest (0.26) at −0.25 eV.", "The remaining notes are on the crystal's structure and ground state.", "The crystal's relaxation began in space group C2/m with 6 atoms in the primitive cell, and ended within 0.03 Å of the higher symmetry of space group P6/mmm."]}, "run_times": {"this_property": ["Our DFT code, r²SCAN single point with density of states (6 atoms, 704 k-points, 4,116-point k-mesh for the density of states): 11 s on 16 vCPUs (AMD EPYC)."]}}